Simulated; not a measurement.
{"step": "CFO* → CF* + O*", "face": "Mo(110)", "about": "Part of a network of reactions for the thermal atomic layer deposition of Mo on itself. The slab was cut from the crystal at rev-vdW-DF2's lattice (a = 3.149 Å), and is 6.7 Å thick, with its lowest 50% of atoms held. In rev-vdW-DF2's tests of this slab with Cl, CO and an adatom, a finer k-mesh than the energies' moved an energy of adsorption by up to 0.03 eV (1.5%), a wider cell (where the site was the same) by 0.02 eV (0.8%), and more held layers by 0.02 eV (0.9%), where the percentages are of those energies' mean size. ", "method": "Plane-wave PAW DFT in our DFT code. rev-vdW-DF2 made the structures and vibrations, from starts that learned potentials proposed, and r²SCAN+rVV10, optB88-vdW and RPBE are single points on those structures. optB88-vdW is close kin to rev-vdW-DF2, so their agreement shows little, and RPBE has no dispersion, so it binds large fragments too weakly. A star marks what is adsorbed. Each fragment is alone in its cell on a clean face, where a film that grows is crowded and rough. Energies are electronic, with no zero-point energy unless they say so. The slab is Mo64, with its lowest 32 atoms held, in a cell of 1.12 nm² by 22.5 Å, with a dipole correction. Its k-mesh is 2×2 shifted for structures and 3×3 for energies, which are extrapolated from a Gaussian smearing of 0.2 eV. Each energy had a search for lower electronic states. rev-vdW-DF2's also tested for a magnet, and the other methods have spin only where it found one. Wavenumbers are with the slab held still, so by the reduced mass the stretch of a bond to one of its atoms is too low, by up to about half where that atom is much the lighter. Reactants and products are each at their lowest found, and apart, from runs that aren't among those timed here. Atoms count as bonded within 1.22 times the sum of their covalent radii plus 0.1 Å, and hollows of different stacking aren't told apart.", "search": "The learned potential PET-MAD began 18 scans and 40 guesses with the bonds half made, and refined the lowest, which it also tried at 24 other places. Another learned potential climbed from 32 copies of the lowest tops. DFT tried 2 of the lowest paths, and a lower one may exist. Moves between sites and conformers are taken to be faster than the step. One calculator jumped between all these structures, which is the likely cause of any warning on its trajectory's energy.", "known_errors": ["Against 15 barriers of small molecules on Ru, Rh, Ir and NiAl, derived from measurements (three are those of functionals that match molecular beams, one of them RPBE), the mean absolute error was 0.41 eV (46% of the mean size) in rev-vdW-DF2, 0.50 (55%) in r²SCAN+rVV10, 0.35 (39%) in optB88-vdW and 0.16 (18%) in RPBE. On average rev-vdW-DF2 put the 7 from the gas 0.56 eV (77%) too low, the 5 splittings on the surface 0.29 eV (31%) too low and the 3 recombinations 0.28 eV (22%) too high. In rev-vdW-DF2, 29 differences between them of over 0.2 eV (0.87 on average) were 58% off, and 86% had the right sign. So rev-vdW-DF2 missed our pass mark (0.2 eV and 25%, with differences under 50% off and 85% right in sign). RPBE met it. Trends between faces are barely tested. No measured case had a halogen, a precursor or a large ligand, or was on Mo or a silicide.", "A random 162 steps were searched again on PET-MAD alone, about three times as hard and from another seed. In rev-vdW-DF2 its top was over 0.1 eV lower (about 14% of a typical barrier) in 24, and that much higher in 11. Only 10 of the lower ones were converged saddles that lead to the products, and those were at most 0.5 eV lower.", "As a test of the program alone, VASP made r²SCAN+rVV10 single points on the same structures for 1099 steps of smaller fragments without spin. Its barriers differed from our DFT code's by a mean 0.004 eV (0.6% of their mean size), and by at most 0.03."], "outcome": "The top is a saddle that was converged on DFT's forces, with a negative curvature along its mode. DFT relaxations from its two sides gave the structures before and after it. Those could stop at 0.05 eV/Å, so either may be a shelf and no true minimum.", "top_above_the_reactants_eV": {"rev-vdW-DF2": 0.33, "r²SCAN+rVV10": 0.39, "optB88-vdW": 0.3, "RPBE": 0.35, "range": "0.09 eV, 26% of their mean size (0.09 eV without RPBE)"}, "reaction_energy_eV": {"rev-vdW-DF2": -1.55, "r²SCAN+rVV10": -1.6, "optB88-vdW": -1.59, "RPBE": -1.55, "range": "0.05 eV, 3% of their mean size (0.05 eV without RPBE)", "signs": "agree"}, "rates": {"about": "By transition-state theory, at kT/h over the highest in free energy of the top and the two sides, with no tunnelling, diffusion or count of equivalent paths. Where two fragments meet, a constant is per site, and is to be multiplied by both coverages. The adsorbate's atoms vibrate harmonically on a rigid slab, with imaginary modes and those under 50 cm⁻¹ raised to that, which understates the entropy of what is loosely bound.", "°C": [200, 300, 400], "forward": {"rev-vdW-DF2_zero_point_change_to_the_top_eV": -0.05, "rev-vdW-DF2_prefactor_over_the_top_at_300_°C_per_s": "5.2e+12", "log10_rate_constant_per_s": {"rev-vdW-DF2": [9.7, 10.2, 10.6], "r²SCAN+rVV10": [9.0, 9.7, 10.2], "optB88-vdW": [9.9, 10.4, 10.8], "RPBE": [9.4, 10.0, 10.4], "range": [0.9, 0.7, 0.6], "range_without_RPBE": [0.9, 0.7, 0.6]}}, "backward": {"rev-vdW-DF2_zero_point_change_to_the_top_eV": -0.02, "rev-vdW-DF2_prefactor_over_the_top_at_300_°C_per_s": "7.5e+12", "log10_rate_constant_per_s": {"rev-vdW-DF2": [-7.0, -3.5, -1.0], "r²SCAN+rVV10": [-8.2, -4.5, -1.9], "optB88-vdW": [-7.1, -3.6, -1.1], "RPBE": [-7.3, -3.7, -1.2], "range": [1.2, 1.0, 0.9], "range_without_RPBE": [1.2, 1.0, 0.9]}}}, "in_rev-vdW-DF2": {"apart": {"CFO*": "O to 3 Mo; C to 3 Mo", "CF*": "C to 4 Mo", "O*": "O to 3 Mo"}, "along_the_path": {"before": {"eV_against_the_top_on_the_structures_mesh": -0.38, "parting_O1–C2_Å": 1.37, "bonded": "O to 3 Mo; C to 3 Mo"}, "top": {"eV_against_the_top_on_the_structures_mesh": 0.0, "parting_O1–C2_Å": 1.75, "bonded": "O to 3 Mo; C to 3 Mo"}, "after": {"eV_against_the_top_on_the_structures_mesh": -1.9, "parting_O1–C2_Å": 3.34, "bonded": "O to 3 Mo; C to 4 Mo"}}, "at_the_top": {"bonds_to_the_slab_Å": {"O1–Mo(s)": [2.08, 2.09, 2.29], "C2–Mo(s)": [2.09, 2.12, 2.66]}, "own_bonds_Å": {"O1–C2": 1.75, "C2–F3": 1.32}, "bader_charge_e": -1.39, "bader_charges_e": {"O1": -0.98, "C2": 0.22, "F3": -0.64}, "work_function_eV": {"clean": 4.84, "with_it": 4.98}, "d_band_centre_of_the_bonded_atoms_when_clean_eV": -0.21, "largest_move_of_a_slab_atom_Å": 0.1, "wavenumbers_cm-1": "464i 114 181 225 292 372 393 538 1133", "structure_Å": "O1 0.00 0.00 1.38; C2 -1.02 1.42 1.57; F3 -1.03 1.55 2.88; Mo(s) -1.45 -0.76 0.10; Mo(s) 0.43 1.83 0.07; Mo(s) 1.37 -0.81 0.03; Mo(s) -2.41 1.79 0.06"}}, "run_times": ["a search for a fragment's poses with the learned potential PET-MAD (67 atoms): 305 s on 16 vCPUs (AMD EPYC).", "a search for a step's saddles with the learned potential PET-MAD (67 atoms): 1,037 s on 16 vCPUs (AMD EPYC).", "rev-vdW-DF2 search for a saddle and its ends in our DFT code, with the learned potential PET-MAD choosing the steps (67 atoms): 557 s on 16 vCPUs (AMD EPYC).", "rev-vdW-DF2 relaxation of a slab in our DFT code (64 atoms): 29 s on 16 vCPUs (AMD EPYC).", "rev-vdW-DF2 single point on a slab in our DFT code, with a search for lower electronic states, 3 runs (64 to 67 atoms): 19 to 340 s each on 16 vCPUs (AMD EPYC).", "r²SCAN+rVV10 single point on a slab in our DFT code, with a search for lower electronic states, 2 runs (64 to 67 atoms): 123 to 165 s each on 16 vCPUs (AMD EPYC).", "optB88-vdW single point on a slab in our DFT code, with a search for lower electronic states, 2 runs (64 to 67 atoms): 37 to 63 s each on 16 vCPUs (AMD EPYC).", "RPBE single point on a slab in our DFT code, with a search for lower electronic states, 2 runs (64 to 67 atoms): 32 to 49 s each on 16 vCPUs (AMD EPYC).", "searches for saddles and their ends with a learned potential, and not DFT (67 atoms): 9 s on one shared H100.", "rev-vdW-DF2 force constants of an adsorbate by finite differences in our DFT code (67 atoms): 344 s on 16 vCPUs (AMD EPYC)."]}